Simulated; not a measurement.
{"formula": "Nb2NiZn", "space_group": "P4/mmm", "property": "Bader charges", "method": {"name": "r²SCAN, with Bader's analysis of the density", "program": "our DFT code", "known_error": "In our tests on over 100 crystals, our DFT code's and VASP's mean charges of an element differed by 0.01 e in the median, and by about 0.3 e at most, in perchlorates, where our DFT code's match a calculation with all the electrons."}, "notes": ["A Bader charge is not an oxidation state: in a salt it's usually smaller, and in an alloy it also counts how the atoms share the space.", "Our own script averages the atoms' charges, and gives any maximum of the density on a bond between two like atoms of a non-metal or metalloid to those atoms.", "Electrons between the atoms, as in an electride, count as an atom's unless the density has a maximum there."], "values": {"mean_charges_e": {"Nb": 0.69, "Ni": -0.83, "Zn": -0.55}, "mean_basin_volumes_Å3": {"Nb": 15.1, "Ni": 14.2, "Zn": 15.3}}, "structure": {"cell": {"a": 2.782, "c": 7.725}, "sites": [["Nb", "2g", 0, 0, 0.2375], ["Ni", "1c", 0.5, 0.5, 0], ["Zn", "1d", 0.5, 0.5, 0.5]], "relaxed_in": "r²SCAN", "starting_structure": "a calculated one from the Alexandria database"}, "ground_state": {"method": "r²SCAN", "program": "our DFT code", "energy_above_hull_meV_per_atom": 102, "magnetic_order": "none"}, "run_times": {"this_property": ["Our DFT code, r²SCAN single point with Bader charges (4 atoms, 3,468 k-points): 30 s on 4 vCPUs (Intel Xeon)."]}}